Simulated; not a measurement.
{"formula": "La2Ir3AgSn4", "space_group": "P-4m2", "property": "Mössbauer parameters", "of": {"nucleus": "193Ir"}, "method": {"name": "r²SCAN", "program": "dft", "known_error": "These runs use's own PAW data, which differ from the ground state's."}, "notes": ["Spin–orbit coupling is left out, which can move the gradients at and beside Ir and Sn. In our tests it moved some heavy elements' by next to nothing, and Bi's in Bi₂Se₃ by over half."], "caution": "Some of these results are doubtful; see the notes after them.", "values": {"sites": {"Ir1": {"isomer_shift_mm_per_s": -0.45, "quadrupole_splitting_mm_per_s": -1.47, "Vzz_1e21_V_per_m2": -9.51, "asymmetry": 0, "Vzz_axis": "along c"}, "Ir2": {"isomer_shift_mm_per_s": 0.23, "quadrupole_splitting_mm_per_s": 0.31, "Vzz_1e21_V_per_m2": 2.04, "asymmetry": 0.1, "Vzz_axis": "at right angles to c"}}, "mean_isomer_shift_mm_per_s": 0.0}, "structure": {"cell": {"a": 4.561, "c": 10.844}, "sites": [["La", "2g", 0, 0.5, 0.2556], ["Ir", "1a", 0, 0, 0], ["Ir", "2g", 0, 0.5, 0.6278], ["Ag", "1b", 0.5, 0.5, 0], ["Sn", "1c", 0.5, 0.5, 0.5], ["Sn", "1d", 0, 0, 0.5], ["Sn", "2g", 0, 0.5, 0.866]], "relaxed_in": "r²SCAN", "starting_structure": "a calculated one from the Alexandria database"}, "ground_state": {"method": "r²SCAN", "program": "dft", "energy_above_hull_meV_per_atom": 40, "magnetic_order": "none"}, "notes_on_the_results": {"notes": ["The parameters are for atoms at rest. Velocities are for the γ ray of 73 keV. The splitting has the sign of eQVzz, for the ground level's tabulated quadrupole moment Q of +751 mb (Stone, IAEA, INDC(NDS)-0833, 2021). A site's number counts its element's sites in the structure's order.", "At Ir2, a coarser mesh of k-points changes the quadrupole splitting by 0.03 mm/s.", "By Löwdin's projections in the DFT code, Ir1's d orbitals hold 8.24 electrons, and dxy + dx²−y² − (dxz + dyz)/2 − dz² is −0.10, with z along the axis of Vzz; Ir2's d orbitals hold 8.24 electrons, and dxy + dx²−y² − (dxz + dyz)/2 − dz² is +0.02, with z along the axis of Vzz. These counts move charge from anions to cations, so they compare only between sites with like neighbours, and to about 0.03 electron. A positive imbalance makes Vzz more positive, but uneven p orbitals, which aren't counted, often outweigh it.", "The isomer shift is against Ir metal, from the density at the nucleus by a straight line that is fitted to the measured shifts of 7 sites. So few sites make the known error itself unsure, and five of them are complex ions, which we calculated in salts of our own choice."]}, "run_times": {"this_property": ["r²SCAN single point with electric field gradients (10 atoms, 1,690 k-points): 4.1 min on 4 vCPUs (Intel Xeon).", "r²SCAN single point with electric field gradients on a coarser k-mesh as a check (10 atoms, 784 k-points): 89 s on 4 vCPUs (Intel Xeon).", "r²SCAN single point (10 atoms, 384 k-points): 50 s on 4 vCPUs (AMD EPYC).", "Together these used 26 vCPU-minutes."]}}